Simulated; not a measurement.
{"formula": "CuSbS2", "space_group": "Pnma", "property": "an insulator's band gap by Slater's half-occupation idea, a semilocal stand-in for GW", "method": {"name": "the DFT-1/2 method, starting from the crystal as relaxed in r²SCAN+rVV10", "program": "VASP 6.6.1; Quantum ESPRESSO 7.5 for the free atoms' tabulated potentials", "run_in": "PBEsol-1/2", "in_general": "Ferreira, Marques and Teles's method (2008) adds to PBEsol the change in an atom's potential on losing half an electron, cut off to give the widest gap. It is self-consistent, without spin–orbit coupling. Against Tran and Blaha's measured gaps (2017), ours average 0.3 eV too wide for 32 semiconductors (at worst 1.0), and too narrow for five wide-gap oxides (0.5), seven wide-gap halides (1.0), and copper(I) oxide and halides (0.9). Quantum ESPRESSO's atomic code gives that change in the potential, and VASP the levels. Our own scripts trim the change, add it to the PAW data, choose the shells and radii, and find the band edges.", "caveats": ["The compounds of copper(I) that we compared with measurement have much Cu d at the top too. On average the gaps of three halides and an oxide came out 0.9 eV too narrow, and those of six chalcopyrites with S, Se or Te 0.3 eV.", "Its base functional and its rule for d shells were kept here partly because the alternatives overshot measured gaps further, and this crystal may have been among those compared."]}, "notes": ["In plain PBEsol, the valence top's projection on the atoms' orbitals is 55% Cu d and 35% S p. Half an electron was taken from each of Cu 3d and S 3p."], "values": {"band_gap_in_PBEsol-1/2_in_eV": 1.55, "excess_of_the_least_direct_gap_over_the_band_gap_in_PBEsol-1/2_in_eV": 0.24}, "structure": {"cell": {"a": 6.045, "b": 3.772, "c": 14.409}, "sites": [["Cu", "4c", 0.2458, 0.25, 0.1736], ["Sb", "4c", 0.2738, 0.25, 0.9364], ["S", "4c", 0.1216, 0.25, 0.3224], ["S", "4c", 0.378, 0.25, 0.5986]], "relaxed_in": "r²SCAN+rVV10", "starting_structure": "a measured one from the Crystallography Open Database"}, "notes_on_the_results": {"notes": ["Band gap in PBEsol-1/2, by VASP, on the structure that r²SCAN+rVV10 gave: 1.55 eV, indirect, from Γ to a point near k = (0.5, 0.44, 0.5). The least direct gap is 1.79 eV, at a point near k = (0.25, 0, 0). Here k is in the reciprocal axes of the conventional cell.", "The radii were scanned on a coarser k-mesh, where plain PBEsol gives a gap of 0.73 eV. Each shell was scanned with the other kept shells corrected. With Cu 3d's potential cut off at 1.21, 1.42 and 1.66 Å, the gap is 1.53, 1.55 and 1.53 eV, against 0.92 without it, so 1.43 Å was taken, at the peak of a curve through those. With S 3p's potential cut off at 1.59, 1.87 and 2.18 Å, the gap is 1.50, 1.54 and 1.50 eV, against 1.13 without it, so 1.87 Å was taken.", "With the correction, the projection is 52% Cu d and 37% S p at the valence top, and 36% Sb p, 21% S p, 12% S s and 11% Sb s at the conduction bottom. The compounds of copper(I) that we compared with measurement have much Cu d at the top too. On average the gaps of three halides and an oxide came out 0.9 eV too narrow, and those of six chalcopyrites with S, Se or Te 0.3 eV.", "Band gap in r²SCAN+rVV10 itself, by our DFT code in the ground state: 0.98 eV, indirect, from Γ to a point near k = (0.49, 0.47, 0.47)."]}, "run_times": {"this_calculation": ["VASP, PBEsol-1/2 ground state and band-edge search, with the coarser runs that choose the correction (16 atoms, 30 k-points): 19 min on 16 vCPUs (Intel Xeon)."]}}